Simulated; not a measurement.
{"formula": "Mg2Ni6BC", "space_group": "Fm-3m", "property": "electric field gradients and quadrupole couplings", "method": {"name": "r²SCAN", "program": "our DFT code", "known_error": "In our tests on 74 crystals, none a known magnet or with a U, 83 quadrupole couplings lay typically 10% from the measured ones, but small ones can be far off, and in four salts with nearly degenerate d orbitals Fe's Mössbauer splittings were mostly 1.6 to 3 times too large."}, "notes": ["The gradients are for atoms at rest. Vzz is the tensor's principal value of largest size. A coupling is the size of eQVzz/h, for the isotope's tabulated quadrupole moment Q (Stone, IAEA, INDC(NDS)-0833, 2021).", "The gradient at Ni is less sure than the known error says. In our repeats of gradients over 0.3 × 10²¹ V/m² that passed our other checks, our DFT code's and VASP's sizes differed by over a quarter at 17 of 48 sites of Ni and 12 of 44 of Ir, against 4% of all others.", "The gradients are those of the magnetic state, whose order, uneven filling of the orbitals or slight distortion can give a site a gradient or an asymmetry that the structure's symmetry forbids. Where it makes a site's atoms differ, the largest is given. An NQR line leaves out the hyperfine field of that order, which would split it."], "caution": "The crystal's structure or ground state is in some doubt; see the notes after the results.", "values": {"sites": {"Mg": {"Vzz_1e21_V_per_m2": 0.0}, "Ni": {"Vzz_1e21_V_per_m2": 1.83, "asymmetry": 0.0, "Vzz_axis": "along ⟨100⟩ (along its bonds to B and C)", "isotope": "61Ni", "quadrupole_coupling_size_MHz": 7.16, "highest_NQR_line_MHz": 3.58}, "B": {"Vzz_1e21_V_per_m2": 0.0}, "C": {"Vzz_1e21_V_per_m2": 0.0}}}, "structure": {"cell": {"a": 7.614}, "sites": [["Mg", "8c", 0.25, 0.25, 0.25], ["Ni", "24e", 0.2537, 0, 0], ["B", "4a", 0, 0, 0], ["C", "4b", 0.5, 0.5, 0.5]], "relaxed_in": "r²SCAN", "starting_structure": "a calculated one from the Alexandria database"}, "ground_state": {"method": "r²SCAN", "program": "our DFT code", "energy_above_hull_meV_per_atom": 70, "magnetic_order": "ferromagnetic", "kind_of_order_is_decided_in_this_method": false}, "notes_on_the_results": {"notes": ["Among the atoms of Ni, Vzz lies along 3 different directions.", "By Löwdin's projections, Ni's d orbitals hold 8.89 electrons, and dxy + dx²−y² − (dxz + dyz)/2 − dz² is +0.39, with z along the axis of Vzz. These counts move charge from anions to cations, so they compare only between sites with like neighbours, and to about 0.03 electron. A positive imbalance makes Vzz more positive, but uneven p orbitals, which aren't counted, often outweigh it.", "The remaining notes are on the crystal's structure and ground state.", "The magnetic order is undecided, since the lowest states are too close to rank with confidence. DFT often gives a metal weak moments that the real one lacks, so this one's may not be real."]}, "run_times": {"this_property": ["Our DFT code, r²SCAN single point with electric field gradients (10 atoms, 15×15×15 k-mesh, spin-polarised): 31 s on 16 vCPUs (AMD EPYC).", "Our DFT code, r²SCAN single point with electric field gradients (10 atoms, 12×12×12 k-mesh, spin-polarised): 70 s on 4 vCPUs (AMD EPYC).", "Our DFT code, r²SCAN single point (10 atoms, 9×9×9 k-mesh, spin-polarised): 41 s on 4 vCPUs (AMD EPYC).", "Together these used 16 vCPU-minutes."]}}